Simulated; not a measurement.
{"formula": "NiFeO(PO4)", "space_group": "Pnma", "property": "phonon spectrum", "method": {"name": "harmonic phonons by finite displacements in r²SCAN+U", "program": "The DFT code for the forces and phonopy 4.13 for the interpolation, with our own scripts for the force constants and sums", "known_error": "In our tests of r²SCAN on magnetic insulators, mostly with a U, the highest optical frequency at Γ, without any longitudinal shift, was typically 1% from the measured one and at worst 35% (17 crystals), and the entropy, which lacks the spins' part, up to 22% too low (4)."}, "notes": ["The force constants are from frozen waves at 8 distinct wavevectors, on a superlattice that is at least 12 Å across.", "The LO–TO splitting is from Born charges and ε∞ found by perturbation theory with PBEsol+U, on the crystal as relaxed in PBEsol+U, with a U of 3.5 eV on Fe and 6.2 eV on Ni, so the longitudinal modes and the highest frequency are less sure than the rest.", "The optical frequencies at Γ are without the shift of the longitudinal modes.", "The sums over the modes are given whether or not the crystal survives to each temperature, and leave out anharmonicity, thermal expansion and the spins' part.", "An instability between the calculated wavevectors could be missed, as could a weak one to a uniform strain.", "The Debye temperature is that of a Debye spectrum with the same mean frequency, and can lie far from the usual one, which rests on the sound waves.", "The dispersion's lines are in the reciprocal axes of the conventional cell, and run from Γ up to the wave that doubles the primitive cell. A point with * is interpolated, which is least sure for the lowest branches, and can make a real mode imaginary. At ζ = 0 the longitudinal modes have their shift for that direction. Only the lowest and the highest modes are listed, and … stands for the rest.", "Wavevectors q are in the reciprocal axes of the conventional cell.", "The remaining notes are on the crystal's structure and ground state.", "In our tests on oxides, the gap in r²SCAN with a U missed measured ones by 0.5 eV on average, and was about as often too wide as too narrow.", "r²SCAN+U can choose the wrong magnetic order, or give one to a crystal that really has none."], "structure": {"cell": {"a": 7.203, "b": 6.402, "c": 7.507}, "sites": [["Ni", "4a", 0, 0, 0], ["Fe", "4c", 0.1426, 0.25, 0.2924], ["P", "4c", 0.3699, 0.25, 0.8567], ["O", "4c", 0.0421, 0.25, 0.5268], ["O", "4c", 0.1923, 0.25, 0.9725], ["O", "4c", 0.3976, 0.25, 0.3535], ["O", "8d", 0.1327, 0.5568, 0.235]], "relaxed_in": "r²SCAN+U (U = 2.4 eV on Ni and 2.5 eV on Fe)", "starting_structure": "a measured one from the Crystallography Open Database"}, "values": {"has_imaginary_modes": false, "highest_frequency_cm-1": 1183, "optical_frequencies_at_gamma_cm-1": [94, 106, 112, 116, 124, 134, 147, 148, 152, 157, 160, 160, 166, 173, 176, 178, 194, 198, 199, 203, 207, 216, 217, 218, 220, 241, 249, 256, 266, 269, 290, 293, 297, 301, 308, 309, 313, 320, 324, 333, 352, 354, 360, 360, 366, 373, 387, 388, 392, 396, 396, 400, 409, 418, 426, 438, 448, 457, 465, 465, 480, 542, 567, 582, 585, 586, 588, 589, 589, 591, 595, 607, 612, 618, 624, 629, 643, 981, 987, 987, 988, 1015, 1015, 1016, 1017, 1024, 1033, 1038, 1075, 1082, 1089, 1118, 1123], "highest_longitudinal_frequency_at_gamma_cm-1": 1183, "frequencies_at_zone_boundary_cm-1": {"q = (1/2, 0, 0)": [66, 66, 81, 81, 117, 117, 132, 132, 138, 138, 143, 143, 158, 158, 163, 163, 176, 176, 186, 186, 188, 188, 198, 198, 219, 219, 227, 227, 245, 245, 266, 266, 281, 281, 301, 301, 305, 305, 309, 309, 322, 322, 338, 338, 351, 351, 378, 378, 379, 379, 380, 380, 396, 396, 408, 408, 427, 427, 444, 444, 455, 455, 480, 480, 577, 577, 582, 582, 586, 586, 590, 590, 591, 591, 620, 620, 632, 632, 655, 655, 987, 987, 992, 992, 1015, 1015, 1016, 1016, 1028, 1028, 1068, 1068, 1087, 1087, 1140, 1140], "q = (0, 0, 1/2)": [79, 79, 89, 89, 115, 115, 123, 123, 136, 136, 137, 137, 146, 146, 167, 167, 178, 178, 181, 181, 192, 192, 202, 202, 210, 210, 225, 225, 248, 248, 258, 258, 280, 280, 286, 286, 312, 312, 319, 319, 325, 325, 337, 337, 362, 362, 366, 366, 376, 376, 390, 390, 406, 406, 420, 420, 427, 427, 450, 450, 462, 462, 472, 472, 555, 555, 578, 578, 578, 578, 598, 598, 603, 603, 607, 607, 626, 626, 642, 642, 986, 986, 990, 990, 1018, 1018, 1027, 1027, 1029, 1029, 1044, 1044, 1085, 1085, 1164, 1164], "q = (0, 1/2, 0)": [85, 85, 94, 94, 115, 115, 123, 123, 138, 138, 153, 153, 156, 156, 183, 183, 186, 186, 189, 189, 203, 203, 203, 203, 235, 235, 240, 240, 254, 254, 264, 264, 275, 275, 304, 304, 305, 305, 321, 321, 323, 323, 324, 324, 337, 337, 346, 346, 389, 389, 394, 394, 400, 400, 416, 416, 419, 419, 441, 441, 466, 466, 471, 471, 555, 555, 576, 576, 579, 579, 601, 601, 605, 605, 618, 618, 628, 628, 631, 631, 985, 985, 987, 987, 1014, 1014, 1019, 1019, 1051, 1051, 1071, 1071, 1107, 1107, 1125, 1125], "q = (1/2, 0, 1/2)": [86, 86, 103, 103, 109, 109, 115, 115, 126, 126, 137, 137, 165, 165, 169, 169, 181, 181, 181, 181, 185, 185, 201, 201, 229, 229, 233, 233, 247, 247, 259, 259, 284, 284, 291, 291, 300, 300, 311, 311, 316, 316, 332, 332, 358, 358, 373, 373, 374, 374, 391, 391, 396, 396, 408, 408, 433, 433, 440, 440, 461, 461, 472, 472, 580, 580, 580, 580, 588, 588, 596, 596, 598, 598, 612, 612, 630, 630, 647, 647, 987, 987, 990, 990, 1018, 1018, 1026, 1026, 1030, 1030, 1038, 1038, 1087, 1087, 1156, 1156], "q = (0, 1/2, 1/2)": [96, 96, 108, 108, 121, 121, 127, 127, 129, 129, 130, 130, 170, 170, 185, 185, 188, 188, 201, 201, 206, 206, 209, 209, 215, 215, 240, 240, 248, 248, 255, 255, 273, 273, 292, 292, 312, 312, 321, 321, 323, 323, 329, 329, 336, 336, 352, 352, 388, 388, 388, 388, 403, 403, 415, 415, 418, 418, 450, 450, 460, 460, 474, 474, 561, 561, 565, 565, 591, 591, 595, 595, 608, 608, 612, 612, 630, 630, 635, 635, 982, 982, 989, 989, 1015, 1015, 1018, 1018, 1034, 1034, 1063, 1063, 1104, 1104, 1148, 1148], "q = (1/2, 1/2, 0)": [101, 101, 101, 101, 125, 125, 125, 125, 150, 150, 150, 150, 169, 169, 169, 169, 178, 178, 178, 178, 214, 214, 214, 214, 238, 238, 238, 238, 260, 260, 260, 260, 279, 279, 279, 279, 309, 309, 309, 309, 321, 321, 321, 321, 349, 349, 349, 349, 394, 394, 394, 394, 402, 402, 402, 402, 426, 426, 426, 426, 470, 470, 470, 470, 577, 577, 577, 577, 584, 584, 584, 584, 616, 616, 616, 616, 634, 634, 634, 634, 986, 986, 986, 986, 1017, 1017, 1017, 1017, 1056, 1056, 1056, 1056, 1117, 1117, 1117, 1117], "q = (1/2, 1/2, 1/2)": [112, 112, 112, 112, 130, 130, 130, 130, 140, 140, 140, 140, 165, 165, 165, 165, 178, 178, 178, 178, 212, 212, 212, 212, 246, 246, 246, 246, 268, 268, 268, 268, 278, 278, 278, 278, 295, 295, 295, 295, 327, 327, 327, 327, 341, 341, 341, 341, 390, 390, 390, 390, 403, 403, 403, 403, 428, 428, 428, 428, 472, 472, 472, 472, 578, 578, 578, 578, 586, 586, 586, 586, 618, 618, 618, 618, 631, 631, 631, 631, 987, 987, 987, 987, 1016, 1016, 1016, 1016, 1047, 1047, 1047, 1047, 1124, 1124, 1124, 1124]}, "dispersion_cm-1": {"(ζ, 0, 0)": {"ζ = 0": [0, 0, 0, 96, 106, 112, 116, 124, 134, 147, 148, 152, 157, 160, 160, 166, 173, "…", 1075, 1082, 1089, 1118, 1154], "ζ = 1/4*": [41, 43, 78, 86, 106, 115, 119, 119, 139, 140, 145, 149, 158, 161, 166, "…", 1071, 1084, 1088, 1127, 1150], "ζ = 1/2": [66, 66, 81, 81, 117, 117, 132, 132, 138, 138, 143, 143, 158, 158, 163, 163, 176, 176, 186, 186, 188, 188, 198, 198, 219, 219, 227, 227, 245, 245, "…", 1016, 1016, 1028, 1028, 1068, 1068, 1087, 1087, 1140, 1140]}, "(0, ζ, 0)": {"ζ = 0": [0, 0, 0, 94, 106, 112, 116, 124, 134, 147, 148, 152, 157, 160, 162, 166, 173, "…", 1082, 1089, 1118, 1121, 1123], "ζ = 1/4*": [48, 54, 98, 105, 105, 106, 115, 125, 136, 142, 147, 156, 158, 168, 168, "…", 1079, 1095, 1115, 1123, 1124], "ζ = 1/2": [85, 85, 94, 94, 115, 115, 123, 123, 138, 138, 153, 153, 156, 156, 183, 183, 186, 186, 189, 189, 203, 203, 203, 203, 235, 235, 240, 240, 254, 254, "…", 1019, 1019, 1051, 1051, 1071, 1071, 1107, 1107, 1125, 1125]}, "(0, 0, ζ)": {"ζ = 0": [0, 0, 0, 94, 106, 112, 116, 124, 134, 147, 151, 152, 157, 160, 160, 166, 173, "…", 1075, 1082, 1089, 1123, 1183], "ζ = 1/4*": [42, 47, 69, 98, 110, 113, 120, 121, 125, 143, 144, 146, 149, 165, 170, "…", 1059, 1083, 1088, 1141, 1178], "ζ = 1/2": [79, 79, 89, 89, 115, 115, 123, 123, 136, 136, 137, 137, 146, 146, 167, 167, 178, 178, 181, 181, 192, 192, 202, 202, 210, 210, 225, 225, 248, 248, "…", 1027, 1027, 1029, 1029, 1044, 1044, 1085, 1085, 1164, 1164]}}, "density_of_states": {"bin_width_cm-1": 100, "percent_of_modes": [3, 19, 15, 17, 12, 9, 8, 0, 0, 4, 10, 3]}, "mean_frequency_cm-1": 456, "mean_frequency_by_element_cm-1": {"Ni": 218, "Fe": 255, "P": 648, "O": 505}, "debye_temperature_of_the_mean_frequency_K": 874, "widest_gap_cm-1": 305, "branch_groups": [{"branches": 64, "range_cm-1": [0, 497], "kinetic_energy_percent": {"O": 57, "Ni": 19, "Fe": 18}}, {"branches": 16, "range_cm-1": [542, 676], "kinetic_energy_percent": {"O": 76, "P": 20}}, {"branches": 4, "range_cm-1": [981, 996], "kinetic_energy_percent": {"O": 80, "P": 19}}, {"branches": 12, "range_cm-1": [1013, 1183], "kinetic_energy_percent": {"O": 68, "P": 32}}], "zero_point_energy_meV_per_atom": 84.7, "vibrational_free_energy_meV_per_atom": {"50 K": 85, "100 K": 84, "200 K": 77, "298 K": 63, "600 K": -11, "1000 K": -162}, "vibrational_entropy_J_per_K_mol_atoms": {"50 K": 0.7, "100 K": 3.4, "200 K": 10.2, "298 K": 16.3, "600 K": 30.1, "1000 K": 41.8}, "isochoric_heat_capacity_J_per_K_mol_atoms": {"50 K": 1.9, "100 K": 6.4, "200 K": 13.2, "298 K": 17.1, "600 K": 22.0, "1000 K": 23.7}, "isochoric_specific_heat_at_298_K_J_per_g_K": 0.605, "mean_on_site_force_constant_N_per_m": {"Ni": 194, "Fe": 273, "P": 997, "O": 324}, "rms_displacement_along_one_axis_at_298_K_Å": {"Ni": 0.069, "Fe": 0.07, "P": 0.064, "O": 0.086}, "rms_displacement_along_one_axis_at_0_K_Å": {"Ni": 0.04, "Fe": 0.039, "P": 0.038, "O": 0.056}, "rms_displacement_by_axis_at_298_K_Å": {"Ni": {"a": 0.075, "b": 0.065, "c": 0.067}, "Fe": {"a": 0.068, "b": 0.062, "c": 0.08}, "P": {"a": 0.065, "b": 0.059, "c": 0.066}, "O": {"a": 0.087, "b": 0.085, "c": 0.085}}}, "ground_state": {"method": "r²SCAN+U", "program": "dft", "energy_above_hull_meV_per_atom": 0, "magnetic_order": "antiferromagnetic"}, "notes_on_the_results": {"notes": ["The zone's boundary is listed only where a wave doubles the cell. The softest mode there has 37% of its kinetic energy on Fe, 34% on O, 15% on P and 14% on Ni, and moves the atoms mostly along c.", "The forces are those of its calculated antiferromagnetic order at 0 K."]}, "run_times": {"this_property": ["r²SCAN+U single point, 127 runs (spin-polarised): from 40 s (32 atoms, 96 k-points) to 5.1 min (64 atoms, 48 k-points) on 16 vCPUs, summing to 5.5 h.", "PBEsol+U single point (32 atoms, 36 k-points, spin-polarised): 28 s on 4 vCPUs (AMD EPYC).", "PBEsol+U single point (32 atoms, 120 k-points, spin-polarised): 27 s on 16 vCPUs (AMD EPYC).", "PBEsol+U relaxation (32 atoms, 36 k-points, spin-polarised, 6 steps): 21 s on 16 vCPUs (AMD EPYC).", "PBEsol+U single point with band energies, 5 runs (32 atoms, 120 k-points, spin-polarised): from 25 s (bands at 6 k-points) to 36 s (bands at 77 k-points) on 16 vCPUs (AMD EPYC), summing to 2.5 min.", "PBEsol+U DFPT permittivity and Born charges with their ground state (32 atoms, 48 k-points, 192-point k-mesh for the field's response in a reduced basis, spin-polarised): 11 min on 16 vCPUs (AMD EPYC).", "phonopy, phonon spectrum and thermal properties from given force constants (32 atoms): 13 s on 4 vCPUs (Intel Xeon).", "phonopy, phonon density of states from given force constants (32 atoms): 2 s on 4 vCPUs (Intel Xeon).", "phonopy, phonon dispersion from given force constants (32 atoms): 2 s on 4 vCPUs (Intel Xeon).", "Together these used 91 vCPU-hours."]}}